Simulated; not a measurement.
{"formula": "Lu3B5O12", "space_group": "Pmna", "property": "spin–orbit splittings at the band edges", "method": {"name": "r²SCAN with spin–orbit coupling", "program": "dft", "known_error": "In our tests on 11 semiconductors with no atom heavier than tellurium, r²SCAN's split-off energies were typically 5% under the measured ones (in Carrier and Wei, arXiv:cond-mat/0403409), while its gaps are usually too narrow, and its spin splittings have had only one test against measurement (Sakano et al., arXiv:1205.3005)."}, "notes": ["The bands, and so the gap, were made self-consistent with spin–orbit coupling, with no atom moved.", "The crystal has an inversion, which with time reversal keeps every level twofold, so no band's spins are split.", "r²SCAN puts lutetium's filled 4f level too high, so it may form the valence top here or mix into it, where a real crystal's doesn't.", "Coordinates of k are in the reciprocal axes of the conventional cell.", "The remaining notes are on the crystal's structure and ground state.", "The measured crystal that matches it was made under high pressure, and may be only metastable at normal pressure.", "The gap in r²SCAN is typically 20 to 30% too narrow, by our tests."], "values": {"r²SCAN_gap_without_the_coupling_eV": 5.89, "r²SCAN_gap_with_the_coupling_eV": 5.86, "valence_top_at": "near k = (0, 0.38, 0)", "conduction_bottom_at": "Γ", "valence_spin_splitting_meV": 0, "valence_spin_splitting_coefficient_α_eV_Å": 0, "conduction_spin_splitting_meV": 0, "conduction_spin_splitting_coefficient_α_eV_Å": 0}, "structure": {"cell": {"a": 12.728, "b": 4.573, "c": 12.424}, "sites": [["Lu", "4e", 0.1322, 0, 0], ["Lu", "8i", 0.1354, 0.0028, 0.3064], ["B", "4f", 0.3384, 0.5, 0], ["B", "4h", 0, 0.4575, 0.3736], ["B", "4h", 0, 0.4628, 0.1492], ["B", "8i", 0.2019, 0.4677, 0.8491], ["O", "4g", 0.25, 0.66, 0.25], ["O", "4h", 0, 0.2394, 0.6398], ["O", "4h", 0, 0.242, 0.0697], ["O", "4h", 0, 0.3043, 0.2613], ["O", "8i", 0.0949, 0.3396, 0.855], ["O", "8i", 0.0959, 0.335, 0.4257], ["O", "8i", 0.2041, 0.2215, 0.1517], ["O", "8i", 0.2331, 0.3087, 0.5644]], "relaxed_in": "r²SCAN", "starting_structure": "a measured one from the Crystallography Open Database"}, "ground_state": {"method": "r²SCAN", "program": "dft", "energy_above_hull_meV_per_atom": 0, "magnetic_order": "none"}, "notes_on_the_results": {"notes": ["Without the coupling, neither edge is a threefold level that lies clear of the other bands, so no split-off energy is given."]}, "run_times": {"this_property": ["r²SCAN+SOC single point with band energies (80 atoms, 12 k-points, with a search for the band edges over many further k-points): 4.2 min on 16 vCPUs (Intel Xeon)."]}}